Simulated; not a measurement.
{"formula": "Mg3Ag6Ga2", "space_group": "C2/m", "property": "relaxed structure and formation energy", "method": {"name": "r²SCAN", "program": "dft", "known_error": "On alloys and other crystals with few anions or none in our tests, it missed measured formation enthalpies by 0.05 eV per atom and volumes by 1.5% on average. Its competing phases and elements may have used any of our builds. Put on one zero, their energies agreed within 0.13 meV per atom in nine of ten, but about one magnetic run in fifty ended in another state."}, "notes": ["A learned potential took the relaxation's first steps, and DFT finished it. No distortion of lower symmetry was looked for, except any that an order of spins or orbitals brings, so the crystal may be unstable against one.", "The hull is built from a list of measured and predicted phases of these elements, in the same method. Most of those were relaxed by a learned potential and then loosely by DFT, which in a few left the potential's cell as it was.", "In our tests the cohesive energies of 22 transition metals missed by 0.4 eV per atom on average, and a compound carries its elements' errors in proportion.", "The states at the Fermi level are averaged over about 0.1 eV.", "A label such as Mg1 counts that element's sites, in the structure's order.", "The formation energy is relative to hcp Mg, fcc Ag and α-Ga.", "Our list of phases has no other structure of this formula, so none was compared."], "values": {"formation_energy_eV_per_atom": -0.066, "energy_above_hull_meV_per_atom": 70, "cohesive_energy_eV_per_atom": 2.61, "band_gap_eV": 0.0, "states_at_fermi_level_per_eV_per_atom": 0.24, "unenhanced_sommerfeld_coefficient_mJ_per_K2_per_mol_of_atoms": 0.57, "density_g_per_cm3": 7.18, "volume_Å3_per_atom": 18.07, "magnetic_order": "none", "dimensions_of_bonding": 3, "is_polar": false, "nearest_neighbours_Å": {"Ag–Ga": 2.62, "Mg–Ag": 2.8}, "neighbours": {"Mg1": "8 Ag (4 at 2.80 and 4 at 3.05 Å), 2 Mg at 3.03 Å and 2 Ga at 3.08 Å", "Mg2": "8 Ag at 2.84 to 3.23 Å, 3 Ga (1 at 2.85, 1 at 2.95 and 1 at 3.26 Å) and 2 Mg at 3.03 and 3.05 Å", "Ag1": "2 Ga at 2.76 Å, 4 Mg (2 at 2.84 and 2 at 2.91 Å) and 4 Ag (2 at 2.89 and 2 at 2.94 Å)", "Ag2": "2 Ga at 2.62 and 2.83 Å, 4 Mg at 2.80 to 3.23 Å and 5 Ag at 2.84 to 3.08 Å", "Ga": "6 Ag (2 at 2.62, 2 at 2.76 and 2 at 2.83 Å) and 4 Mg at 2.85 to 3.26 Å"}, "lowest_mixture_of_other_formulas": [{"formula": "MgAg3", "space_group": "Cmcm", "share_of_atoms": 0.636, "formation_energy_eV_per_atom": -0.13, "structure_is_by_analogy": true}, {"formula": "MgAgGa", "space_group": "P-62m", "share_of_atoms": 0.204, "formation_energy_eV_per_atom": -0.156, "structure_is_by_analogy": true}, {"formula": "Mg2Ga5", "space_group": "I4/mmm", "share_of_atoms": 0.159, "formation_energy_eV_per_atom": -0.137, "structure_is_from": "the Materials Project"}], "energy_above_that_mixture_meV_per_atom": 70}, "structure": {"cell": {"a": 5.616, "b": 8.51, "c": 8.665, "beta": 106.21}, "sites": [["Mg", "2a", 0, 0, 0], ["Mg", "4i", 0.2698, 0, 0.3561], ["Ag", "4h", 0, 0.2086, 0.5], ["Ag", "8j", 0.0791, 0.2753, 0.8436], ["Ga", "4i", 0.2588, 0, 0.7305]], "relaxed_in": "r²SCAN", "before_relaxation": {"source": "a calculated one from the Alexandria database", "space_group": "C2/m", "cell": {"a": 5.726, "b": 8.464, "c": 8.757, "beta": 105.49}, "sites": [["Mg", "2a", 0, 0, 0], ["Mg", "4i", 0.2708, 0, 0.3571], ["Ag", "4h", 0, 0.2094, 0.5], ["Ag", "8j", 0.0812, 0.2811, 0.8468], ["Ga", "4i", 0.2525, 0, 0.7313]]}}, "notes_on_the_results": {"notes": ["No lower state came from starting with parallel spins."]}, "run_times": {"relaxation_and_ground_state": ["The learned potential PET-MAD, first guess at the structure, which DFT may not use (11 atoms): 12 s on 4 vCPUs (Intel Xeon).", "r²SCAN single point, 2 runs (11 atoms): 14 s (168 k-points, light settings) and 17 s (45 k-points, spin-polarised) on 4 vCPUs (Intel Xeon).", "r²SCAN single point, 3 runs (11 atoms): from 6 s to 14 s (both of those: 168 k-points, spin-polarised, light settings) on 16 vCPUs (Intel Xeon), summing to 29 s.", "r²SCAN relaxation, 2 runs (11 atoms): 22 s (240 k-points, 8 steps) and 37 s (432 k-points, 5 steps) on 16 vCPUs (Intel Xeon).", "r²SCAN single point with band energies (11 atoms, 252 k-points, bands at 320 k-points): 35 s on 16 vCPUs (Intel Xeon).", "Together these used 36 vCPU-minutes."]}}